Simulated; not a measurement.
{"formula": "Mg2Si", "space_group": "Fm-3m", "property": "spin–orbit splittings at the band edges", "method": {"name": "r²SCAN with spin–orbit coupling", "program": "dft", "known_error": "In our tests on 11 semiconductors with no atom heavier than tellurium, r²SCAN's split-off energies were typically 5% under the measured ones (in Carrier and Wei, arXiv:cond-mat/0403409), while its gaps are usually too narrow, and its spin splittings have had only one test against measurement (Sakano et al., arXiv:1205.3005)."}, "notes": ["The bands, and so the gap, were made self-consistent with spin–orbit coupling, with no atom moved.", "The crystal has an inversion, which with time reversal keeps every level twofold, so no band's spins are split."], "caution": "The crystal's structure or ground state is in some doubt; see the notes after the results.", "structure": {"cell": {"a": 6.338}, "sites": [["Mg", "8c", 0.25, 0.25, 0.25], ["Si", "4a", 0, 0, 0]], "relaxed_in": "r²SCAN", "starting_structure": "a measured one from the Crystallography Open Database"}, "values": {"r²SCAN_gap_without_the_coupling_eV": 0.44, "r²SCAN_gap_with_the_coupling_eV": 0.43, "valence_top_at": "Γ", "conduction_bottom_at": "X", "valence_split_off_energy_eV": 0.032, "valence_spin_splitting_meV": 0, "valence_spin_splitting_coefficient_α_eV_Å": 0, "conduction_spin_splitting_meV": 0, "conduction_spin_splitting_coefficient_α_eV_Å": 0}, "measured": ["The measured band gap is 0.78 eV, an indirect gap, extrapolated to 0 K, from electrical measurements, taken here to be of the form with space group Fm-3m (quoted by Koenig et al., Journal of Physics and Chemistry of Solids, 1961).", "A measured gap includes the effects of vibrations and of spin–orbit coupling, which usually narrow it, and an optical one is lower again by the exciton's binding. Where the gap is indirect, a value that isn't said to be direct or indirect may be the lowest direct gap.", "Measured: band gap 0.77 eV (extrapolated to 0 K).", "Measured: band gap 0.77 eV (cubic)."], "ground_state": {"method": "r²SCAN", "program": "dft", "energy_above_hull_meV_per_atom": 0, "magnetic_order": "none"}, "notes_on_the_results": {"notes": ["Without the coupling, the valence edge at Γ is a threefold level. With it, the edge there is fourfold, counting spins, and a twofold level lies 32 meV lower, which is the split-off energy.", "Without the coupling, the conduction edge isn't a threefold level that lies clear of the other bands, so it gets no split-off energy.", "The remaining notes are on the crystal's structure and ground state.", "In r²SCAN, a gap as narrow as this crystal's is often half the real one, or less."]}, "run_times": {"this_property": ["r²SCAN+SOC single point with band energies (3 atoms, 6×6×6 k-mesh, with a search for the band edges): 64 s on 4 vCPUs (Intel Xeon)."]}}